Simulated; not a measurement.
{"formula": "Na2Lu(CO3)2F", "space_group": "C2/c", "property": "electric field gradients and quadrupole couplings", "method": {"name": "r²SCAN", "program": "dft", "known_error": "In our tests on 74 crystals, 83 quadrupole couplings of various elements lay typically 10% from the measured ones, and within 25% four times in five, though small ones can be far off."}, "notes": ["The gradients are for atoms at rest. Vzz is the tensor's principal value of largest size. A coupling is the size of eQVzz/h, for the isotope's tabulated quadrupole moment Q (Stone, IAEA, INDC(NDS)-0833, 2021). A site's number counts its element's sites in the structure's order.", "Spin–orbit coupling is left out, which can move the gradients at and beside Lu. In our tests it moved some heavy elements' by next to nothing, and Bi's in Bi₂Se₃ by over half.", "The remaining notes are on the crystal's structure and ground state.", "The gap in r²SCAN is typically 20 to 30% too narrow, by our tests."], "caution": "Some of these results are doubtful; see the notes after them.", "structure": {"cell": {"a": 17.279, "b": 6.033, "c": 11.196, "beta": 92.83}, "sites": [["Na", "8f", 0.1111, 0.0928, 0.3793], ["Na", "8f", 0.2557, 0.0938, 0.1367], ["Lu", "8f", 0.06, 0.3418, 0.6276], ["C", "8f", 0.0604, 0.2055, 0.1151], ["C", "8f", 0.2077, 0.4176, 0.5819], ["O", "8f", 0.0048, 0.3204, 0.0627], ["O", "8f", 0.075, 0.0096, 0.0824], ["O", "8f", 0.0993, 0.3035, 0.2], ["O", "8f", 0.1529, 0.419, 0.497], ["O", "8f", 0.1932, 0.304, 0.6766], ["O", "8f", 0.2309, 0.0274, 0.9282], ["F", "8f", 0.0586, 0.2523, 0.8185]], "relaxed_in": "r²SCAN", "starting_structure": "a measured one from the Crystallography Open Database"}, "values": {"sites": {"Na1": {"Vzz_1e21_V_per_m2": -0.64, "asymmetry": 0.36, "Vzz_axis": "at 24° to its shortest bond (to O)", "isotope": "23Na", "quadrupole_coupling_size_MHz": 1.6, "highest_NQR_line_MHz": 0.815}, "Na2": {"Vzz_1e21_V_per_m2": -1.56, "asymmetry": 0.57, "Vzz_axis": "towards a neighbouring O", "isotope": "23Na", "quadrupole_coupling_size_MHz": 3.93, "highest_NQR_line_MHz": 2.07}, "Lu": {"Vzz_1e21_V_per_m2": 5.85, "asymmetry": 0.9, "isotope": "175Lu", "quadrupole_coupling_size_MHz": 493, "highest_NQR_line_MHz": 96.6}, "C1": {"Vzz_1e21_V_per_m2": 3.04, "asymmetry": 0.2}, "C2": {"Vzz_1e21_V_per_m2": 3.1, "asymmetry": 0.21}, "O1": {"Vzz_1e21_V_per_m2": 11.9, "asymmetry": 0.66, "isotope": "17O", "quadrupole_coupling_size_MHz": 7.36, "highest_NQR_line_MHz": 2.06}, "O2": {"Vzz_1e21_V_per_m2": -13.0, "asymmetry": 0.92, "isotope": "17O", "quadrupole_coupling_size_MHz": 8.04, "highest_NQR_line_MHz": 2.15}, "O3": {"Vzz_1e21_V_per_m2": 11.0, "asymmetry": 0.95, "isotope": "17O", "quadrupole_coupling_size_MHz": 6.8, "highest_NQR_line_MHz": 1.81}, "O4": {"Vzz_1e21_V_per_m2": 11.5, "asymmetry": 0.78, "isotope": "17O", "quadrupole_coupling_size_MHz": 7.13, "highest_NQR_line_MHz": 1.96}, "O5": {"Vzz_1e21_V_per_m2": 11.5, "asymmetry": 0.86, "isotope": "17O", "quadrupole_coupling_size_MHz": 7.11, "highest_NQR_line_MHz": 1.92}, "O6": {"Vzz_1e21_V_per_m2": -12.3, "asymmetry": 0.85, "isotope": "17O", "quadrupole_coupling_size_MHz": 7.63, "highest_NQR_line_MHz": 2.07}, "F": {"Vzz_1e21_V_per_m2": -3.88, "asymmetry": 0.31}}}, "ground_state": {"method": "r²SCAN", "program": "dft", "energy_above_hull_meV_per_atom": 16, "magnetic_order": "none"}, "notes_on_the_results": {"notes": ["Where the asymmetry is near 1, Vzz's sign and axis say little."]}, "run_times": {"this_property": ["r²SCAN single point with electric field gradients (48 atoms, 72 k-points): 25 s on 16 vCPUs (AMD EPYC)."]}}